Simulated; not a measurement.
{"material": "amorphous Al₀.₈Ta₀.₂O₁.₂₄N₀.₃₁ on 4H-SiC", "family": "amorphous insulators on GaN and silicon carbide", "design": {"channel": "4H-SiC", "host": "Al", "guest": "Ta", "share": 0.2, "nitrogen": 0.2}, "what": "one periodic stack of amorphous Al₀.₈Ta₀.₂O₁.₂₄N₀.₃₁ and 4H-SiC(0001), with two interfaces", "formula": "Al35Ta9C120H24N16O63Si120", "method": "Quenched from the melt with the learned potential PET-MAD, and partly relaxed in r²SCAN with the channel's inner planes held. The barriers use this stack's line-up, HSE06 edges for the channel, and dielectric-dependent PBE0 edges for the vibrating glass. The channel is two mirrored halves, whose backs are capped with hydrogen and face each other across a gap.", "check_against_measurements": {"summary": "Barriers for holes were compared with 18 photoemission values from three groups, mostly of simple oxides on GaN. A change of insulator within one group's values was 0.63 eV off, against 1.03 eV for predicting no change, but among the metal oxides alone it was hardly better than predicting no change. Barriers for electrons failed the same check (1.6 eV off, no better than no change), and oxynitrides, the interface's own dipole and the other properties are unchecked.", "properties": {"barrier for holes": {"bar": "missed, with an error in a change of 0.63 eV, where 0.5 was allowed and predicting no change gives 1.03", "least_change_taken_as_resolved": "0.65 eV"}}, "failed": {"barrier for electrons": "an error in a change of 1.63 eV, against a bar of 0.50 and 1.60 for predicting no change"}}, "known_limit": "Against 12 measured cases on GaN and SiC, ten of this method's conduction edges were within about 0.8 eV, as often high as low. MgO's was about 3 eV too low, and that of an oxide of Al and Ti 1.5 eV too high. So a change in the barrier for electrons between insulators was no better than predicting none.", "caveats": ["By our own rule, a cell is partly crystallised if its cations' strongest Bragg peak is over half a perfect crystal's. Glassy ones have 0.15 to 0.4 of it, and some lie between.", "The hybrid's gaps of these glasses can miss those of real films by about 2 eV either way. Silica's is 9.9 eV against a measured 8.9 (Afanas'ev and Stesmans, 2000), and MgO's barriers on GaN are 2.3 eV for holes and 0.1 for electrons, against a measured 1.2 and 2.8 (Supardan and colleagues, 2019)."], "against_photoemission": "This very pair wasn't compared. In the check's Al₂O₃ on 4H-SiC, the insulator's conduction edge over the channel's valence edge is 0.82 eV below one group's measured value, and the barrier for holes is 0.71 eV above one group's measured value. Nitrogen moves the valence edge, and this design may miss by another amount.", "quench_ps": 13.8, "partly_crystallised": false, "strongest_bragg_peak_of_the_cations": 0.187, "barriers_ev": {"electrons": 1.058, "holes": 1.611}, "r2scan_gap_at_one_k_point_ev": 2.66, "largest_force_left_ev_angstrom": 0.13, "structure_from_learned_potential": {"lattice_angstrom": [[9.228, 5.328, 0.0], [-9.228, 5.328, 0.0], [0.0, 0.0, 44.799]], "sites_fractional": [["Si", 0.0008, 0.5077, 0.611], ["Si", 0.1698, 0.8341, 0.613], ["Si", 0.001, 0.0015, 0.6112], ["Si", 0.1674, 0.3422, 0.6132], ["Si", 0.3348, 0.6706, 0.6106], ["Si", 0.3318, 0.1644, 0.6122], ["Si", 0.4958, 0.5003, 0.6114], ["Si", 0.6699, 0.8354, 0.6103], ["Si", 0.5067, 0.0007, 0.6137], ["Si", 0.6642, 0.3347, 0.6121], ["Si", 0.8308, 0.6658, 0.6119], ["Si", 0.8375, 0.1762, 0.6123], ["C", 0.1674, 0.6691, 0.5972], ["C", 0.338, 0.9998, 0.5986], ["C", 0.1662, 0.1715, 0.5988], ["C", 0.3326, 0.502, 0.5975], ["C", 0.5034, 0.8362, 0.5976], ["C", 0.4984, 0.3339, 0.5981], ["C", 0.6656, 0.6665, 0.5975], ["C", 0.8359, 0.0061, 0.5982], ["C", 0.668, 0.1698, 0.5987], ["C", 0.8313, 0.5006, 0.5978], ["C", 0.9996, 0.8336, 0.5978], ["C", 0.0019, 0.3397, 0.598], ["Si", 0.1666, 0.6672, 0.5554], ["Si", 0.3344, 0.9996, 0.5562], ["Si", 0.1665, 0.1677, 0.5561], ["Si", 0.3329, 0.4998, 0.5554], ["Si", 0.5003, 0.8342, 0.5555], ["Si", 0.4996, 0.3331, 0.5557], ["Si", 0.6666, 0.6665, 0.5554], ["Si", 0.834, 0.0014, 0.5556], ["Si", 0.6664, 0.1671, 0.5559], ["Si", 0.8329, 0.5001, 0.5555], ["Si", 0.9999, 0.8332, 0.5558], ["Si", 0.0005, 0.3344, 0.5556], ["C", 0.1667, 0.5, 0.5416], ["C", 0.3333, 0.8333, 0.5416], ["C", 0.1667, 1.0, 0.5416], ["C", 0.3333, 0.3333, 0.5416], ["C", 0.5, 0.6667, 0.5416], ["C", 0.5, 0.1667, 0.5416], ["C", 0.6667, 0.5, 0.5416], ["C", 0.8333, 0.8333, 0.5416], ["C", 0.6667, 1.0, 0.5416], ["C", 0.8333, 0.3333, 0.5416], ["C", 0.0, 0.6667, 0.5416], ["C", 0.0, 0.1667, 0.5416], ["Si", 0.1667, 0.5, 0.4993], ["Si", 0.3333, 0.8333, 0.4993], ["Si", 0.1667, 1.0, 0.4993], ["Si", 0.3333, 0.3333, 0.4993], ["Si", 0.5, 0.6667, 0.4993], ["Si", 0.5, 0.1667, 0.4993], ["Si", 0.6667, 0.5, 0.4993], ["Si", 0.8333, 0.8333, 0.4993], ["Si", 0.6667, 1.0, 0.4993], ["Si", 0.8333, 0.3333, 0.4993], ["Si", 0.0, 0.6667, 0.4993], ["Si", 0.0, 0.1667, 0.4993], ["C", 0.1667, 0.6667, 0.4852], ["C", 0.3333, 0.0, 0.4852], ["C", 0.1667, 0.1667, 0.4852], ["C", 0.3333, 0.5, 0.4852], ["C", 0.5, 0.8333, 0.4852], ["C", 0.5, 0.3333, 0.4852], ["C", 0.6667, 0.6667, 0.4852], ["C", 0.8333, 0.0, 0.4852], ["C", 0.6667, 0.1667, 0.4852], ["C", 0.8333, 0.5, 0.4852], ["C", 0.0, 0.8333, 0.4852], ["C", 0.0, 0.3333, 0.4852], ["Si", 0.1667, 0.6667, 0.4431], ["Si", 0.3333, 0.0, 0.4431], ["Si", 0.1667, 0.1667, 0.4431], ["Si", 0.3333, 0.5, 0.4431], ["Si", 0.5, 0.8333, 0.4431], ["Si", 0.5, 0.3333, 0.4431], ["Si", 0.6667, 0.6667, 0.4431], ["Si", 0.8333, 0.0, 0.4431], ["Si", 0.6667, 0.1667, 0.4431], ["Si", 0.8333, 0.5, 0.4431], ["Si", 0.0, 0.8333, 0.4431], ["Si", 0.0, 0.3333, 0.4431], ["C", 1.0, 0.5, 0.4292], ["C", 0.1667, 0.8333, 0.4292], ["C", 0.0, 0.0, 0.4292], ["C", 0.1667, 0.3333, 0.4292], ["C", 0.3333, 0.6667, 0.4292], ["C", 0.3333, 0.1667, 0.4292], ["C", 0.5, 0.5, 0.4292], ["C", 0.6667, 0.8333, 0.4292], ["C", 0.5, 1.0, 0.4292], ["C", 0.6667, 0.3333, 0.4292], ["C", 0.8333, 0.6667, 0.4292], ["C", 0.8333, 0.1667, 0.4292], ["Si", 1.0, 0.5, 0.3869], ["Si", 0.1667, 0.8333, 0.3869], ["Si", 0.0, 0.0, 0.3869], ["Si", 0.1667, 0.3333, 0.3869], ["Si", 0.3333, 0.6667, 0.3869], ["Si", 0.3333, 0.1667, 0.3869], ["Si", 0.5, 0.5, 0.3869], ["Si", 0.6667, 0.8333, 0.3869], ["Si", 0.5, 1.0, 0.3869], ["Si", 0.6667, 0.3333, 0.3869], ["Si", 0.8333, 0.6667, 0.3869], ["Si", 0.8333, 0.1667, 0.3869], ["C", 0.1667, 0.6667, 0.3728], ["C", 0.3333, 0.0, 0.3728], ["C", 0.1667, 0.1667, 0.3728], ["C", 0.3333, 0.5, 0.3728], ["C", 0.5, 0.8333, 0.3728], ["C", 0.5, 0.3333, 0.3728], ["C", 0.6667, 0.6667, 0.3728], ["C", 0.8333, 0.0, 0.3728], ["C", 0.6667, 0.1667, 0.3728], ["C", 0.8333, 0.5, 0.3728], ["C", 0.0, 0.8333, 0.3728], ["C", 0.0, 0.3333, 0.3728], ["H", 0.1667, 0.6667, 0.3489], ["H", 0.3333, 0.0, 0.3489], ["H", 0.1667, 0.1667, 0.3489], ["H", 0.3333, 0.5, 0.3489], ["H", 0.5, 0.8333, 0.3489], ["H", 0.5, 0.3333, 0.3489], ["H", 0.6667, 0.6667, 0.3489], ["H", 0.8333, 0.0, 0.3489], ["H", 0.6667, 0.1667, 0.3489], ["H", 0.8333, 0.5, 0.3489], ["H", 0.0, 0.8333, 0.3489], ["H", 0.0, 0.3333, 0.3489], ["Si", 0.9993, 0.5033, 0.0004], ["Si", 0.1654, 0.8383, 0.0011], ["Si", 0.9992, 0.0063, 0.0018], ["Si", 0.1664, 0.3345, 0.9995], ["Si", 0.3322, 0.6708, 0.0014], ["Si", 0.3323, 0.1724, 0.9977], ["Si", 0.4958, 0.4985, 0.9965], ["Si", 0.6645, 0.8349, 0.0006], ["Si", 0.4969, 0.0024, 0.0013], ["Si", 0.6702, 0.3373, 0.9989], ["Si", 0.8324, 0.6721, 0.9998], ["Si", 0.8324, 0.1666, 0.9999], ["C", 0.1649, 0.6694, 0.0145], ["C", 0.3324, 0.005, 0.0141], ["C", 0.1672, 0.1709, 0.0145], ["C", 0.3322, 0.5022, 0.0129], ["C", 0.4983, 0.8362, 0.015], ["C", 0.5019, 0.3363, 0.0124], ["C", 0.6623, 0.6656, 0.0128], ["C", 0.8313, 0.0015, 0.0148], ["C", 0.6664, 0.1685, 0.0132], ["C", 0.8336, 0.504, 0.0136], ["C", 0.9993, 0.8382, 0.0147], ["C", 0.9994, 0.3355, 0.0134], ["Si", 0.1662, 0.667, 0.0565], ["Si", 0.3332, 0.0014, 0.0562], ["Si", 0.1673, 0.1676, 0.0562], ["Si", 0.3334, 0.5, 0.0557], ["Si", 0.4997, 0.8338, 0.0567], ["Si", 0.5005, 0.3341, 0.0552], ["Si", 0.6653, 0.6656, 0.0555], ["Si", 0.833, 0.0003, 0.0566], ["Si", 0.6665, 0.1671, 0.056], ["Si", 0.833, 0.5006, 0.056], ["Si", 0.9999, 0.8342, 0.0565], ["Si", 0.0002, 0.3336, 0.056], ["C", 0.1667, 0.5, 0.0701], ["C", 0.3333, 0.8333, 0.0701], ["C", 0.1667, 1.0, 0.0701], ["C", 0.3333, 0.3333, 0.0701], ["C", 0.5, 0.6667, 0.0701], ["C", 0.5, 0.1667, 0.0701], ["C", 0.6667, 0.5, 0.0701], ["C", 0.8333, 0.8333, 0.0701], ["C", 0.6667, 1.0, 0.0701], ["C", 0.8333, 0.3333, 0.0701], ["C", 0.0, 0.6667, 0.0701], ["C", 0.0, 0.1667, 0.0701], ["Si", 0.1667, 0.5, 0.1124], ["Si", 0.3333, 0.8333, 0.1124], ["Si", 0.1667, 1.0, 0.1124], ["Si", 0.3333, 0.3333, 0.1124], ["Si", 0.5, 0.6667, 0.1124], ["Si", 0.5, 0.1667, 0.1124], ["Si", 0.6667, 0.5, 0.1124], ["Si", 0.8333, 0.8333, 0.1124], ["Si", 0.6667, 1.0, 0.1124], ["Si", 0.8333, 0.3333, 0.1124], ["Si", 0.0, 0.6667, 0.1124], ["Si", 0.0, 0.1667, 0.1124], ["C", 0.1667, 0.6667, 0.1265], ["C", 0.3333, 0.0, 0.1265], ["C", 0.1667, 0.1667, 0.1265], ["C", 0.3333, 0.5, 0.1265], ["C", 0.5, 0.8333, 0.1265], ["C", 0.5, 0.3333, 0.1265], ["C", 0.6667, 0.6667, 0.1265], ["C", 0.8333, 0.0, 0.1265], ["C", 0.6667, 0.1667, 0.1265], ["C", 0.8333, 0.5, 0.1265], ["C", 0.0, 0.8333, 0.1265], ["C", 0.0, 0.3333, 0.1265], ["Si", 0.1667, 0.6667, 0.1686], ["Si", 0.3333, 0.0, 0.1686], ["Si", 0.1667, 0.1667, 0.1686], ["Si", 0.3333, 0.5, 0.1686], ["Si", 0.5, 0.8333, 0.1686], ["Si", 0.5, 0.3333, 0.1686], ["Si", 0.6667, 0.6667, 0.1686], ["Si", 0.8333, 0.0, 0.1686], ["Si", 0.6667, 0.1667, 0.1686], ["Si", 0.8333, 0.5, 0.1686], ["Si", 0.0, 0.8333, 0.1686], ["Si", 0.0, 0.3333, 0.1686], ["C", 1.0, 0.5, 0.1825], ["C", 0.1667, 0.8333, 0.1825], ["C", 0.0, 0.0, 0.1825], ["C", 0.1667, 0.3333, 0.1825], ["C", 0.3333, 0.6667, 0.1825], ["C", 0.3333, 0.1667, 0.1825], ["C", 0.5, 0.5, 0.1825], ["C", 0.6667, 0.8333, 0.1825], ["C", 0.5, 1.0, 0.1825], ["C", 0.6667, 0.3333, 0.1825], ["C", 0.8333, 0.6667, 0.1825], ["C", 0.8333, 0.1667, 0.1825], ["Si", 1.0, 0.5, 0.2248], ["Si", 0.1667, 0.8333, 0.2248], ["Si", 0.0, 0.0, 0.2248], ["Si", 0.1667, 0.3333, 0.2248], ["Si", 0.3333, 0.6667, 0.2248], ["Si", 0.3333, 0.1667, 0.2248], ["Si", 0.5, 0.5, 0.2248], ["Si", 0.6667, 0.8333, 0.2248], ["Si", 0.5, 1.0, 0.2248], ["Si", 0.6667, 0.3333, 0.2248], ["Si", 0.8333, 0.6667, 0.2248], ["Si", 0.8333, 0.1667, 0.2248], ["C", 0.1667, 0.6667, 0.2389], ["C", 0.3333, 0.0, 0.2389], ["C", 0.1667, 0.1667, 0.2389], ["C", 0.3333, 0.5, 0.2389], ["C", 0.5, 0.8333, 0.2389], ["C", 0.5, 0.3333, 0.2389], ["C", 0.6667, 0.6667, 0.2389], ["C", 0.8333, 0.0, 0.2389], ["C", 0.6667, 0.1667, 0.2389], ["C", 0.8333, 0.5, 0.2389], ["C", 0.0, 0.8333, 0.2389], ["C", 0.0, 0.3333, 0.2389], ["H", 0.1667, 0.6667, 0.2628], ["H", 0.3333, 0.0, 0.2628], ["H", 0.1667, 0.1667, 0.2628], ["H", 0.3333, 0.5, 0.2628], ["H", 0.5, 0.8333, 0.2628], ["H", 0.5, 0.3333, 0.2628], ["H", 0.6667, 0.6667, 0.2628], ["H", 0.8333, 0.0, 0.2628], ["H", 0.6667, 0.1667, 0.2628], ["H", 0.8333, 0.5, 0.2628], ["H", 0.0, 0.8333, 0.2628], ["H", 0.0, 0.3333, 0.2628], ["O", 0.2574, 0.2194, 0.8153], ["O", 0.9974, 0.519, 0.6487], ["Al", 0.4093, 0.9192, 0.887], ["O", 0.999, 0.3719, 0.8076], ["N", 0.9693, 0.8747, 0.8097], ["Ta", 0.1669, 0.1393, 0.7346], ["Al", 0.3008, 0.2574, 0.8599], ["O", 0.9667, 0.3243, 0.9179], ["O", 0.475, 0.6966, 0.6942], ["O", 0.612, 0.8266, 0.8163], ["Al", 0.9969, 0.8515, 0.9499], ["N", 0.773, 0.9484, 0.7584], ["O", 0.5012, 0.0661, 0.8615], ["O", 0.3315, 0.7614, 0.8602], ["Al", 0.677, 0.1783, 0.6739], ["Al", 0.9944, 0.178, 0.944], ["Al", 0.1728, 0.0588, 0.8995], ["Al", 0.1594, 0.0255, 0.8208], ["O", 0.8439, 0.1676, 0.9635], ["O", 0.999, 0.9867, 0.6487], ["O", 0.3442, 0.6778, 0.6464], ["O", 0.1875, 0.056, 0.8602], ["O", 0.274, 0.996, 0.7994], ["O", 0.0093, 0.875, 0.9108], ["O", 0.7137, 0.1079, 0.795], ["O", 0.1752, 0.6767, 0.9096], ["Al", 0.1649, 0.675, 0.9471], ["N", 0.8665, 0.5272, 0.7924], ["Al", 0.9171, 0.7098, 0.8907], ["O", 0.203, 0.1058, 0.6978], ["O", 0.9663, 0.5955, 0.7142], ["N", 0.1864, 0.5542, 0.7591], ["Ta", 0.6414, 0.6938, 0.7245], ["O", 0.9212, 0.352, 0.7529], ["Al", 0.588, 0.8713, 0.6756], ["N", 0.8182, 0.6535, 0.6514], ["Ta", 0.7778, 0.3036, 0.7961], ["O", 0.7041, 0.3448, 0.9625], ["O", 0.6896, 0.8406, 0.6471], ["Ta", 0.352, 0.5238, 0.7733], ["O", 0.6836, 0.0383, 0.6976], ["Al", 0.6969, 0.5229, 0.7756], ["O", 0.3125, 0.144, 0.6476], ["Al", 0.4273, 0.7243, 0.8298], ["Al", 0.334, 0.3369, 0.9373], ["Al", 0.1391, 0.4086, 0.8332], ["N", 0.5103, 0.6943, 0.7568], ["O", 0.7804, 0.6578, 0.8641], ["N", 0.3114, 0.5354, 0.8141], ["O", 0.0958, 0.4764, 0.8658], ["Al", 0.4084, 0.653, 0.8938], ["O", 0.1613, 0.3152, 0.9625], ["O", 0.8485, 0.2076, 0.649], ["Ta", 0.5981, 0.9064, 0.7801], ["Al", 0.6393, 0.4905, 0.6656], ["O", 0.8486, 0.6965, 0.964], ["O", 0.0328, 0.7181, 0.8612], ["O", 0.3309, 0.6931, 0.9642], ["O", 0.3097, 0.9867, 0.9083], ["Al", 0.5064, 0.8428, 0.9475], ["O", 0.5079, 0.9985, 0.753], ["N", 0.4904, 0.8348, 0.9089], ["O", 0.5467, 0.0037, 0.6504], ["O", 0.1629, 0.7899, 0.7457], ["Al", 0.2493, 0.8385, 0.7851], ["Ta", 0.9149, 0.6861, 0.8235], ["Al", 0.8755, 0.8684, 0.7738], ["Al", 0.4406, 0.3003, 0.8064], ["O", 0.7032, 0.6097, 0.8124], ["N", 0.679, 0.3439, 0.7532], ["N", 0.5001, 0.3686, 0.8488], ["O", 0.228, 0.3365, 0.7495], ["O", 0.1597, 0.2967, 0.859], ["N", 0.1632, 0.8408, 0.962], ["Ta", 0.5146, 0.1658, 0.7389], ["Al", 0.815, 0.0276, 0.7206], ["O", 0.6573, 0.3375, 0.6498], ["O", 0.4698, 0.4789, 0.9607], ["O", 0.7861, 0.3301, 0.8408], ["O", 0.492, 0.4957, 0.6482], ["O", 0.5383, 0.1783, 0.6987], ["Ta", 0.8296, 0.3841, 0.929], ["Al", 0.314, 0.5543, 0.6746], ["O", 0.9996, 0.1767, 0.7219], ["N", 0.1482, 0.4898, 0.6999], ["O", 0.4806, 0.989, 0.9635], ["O", 0.0708, 0.1607, 0.9109], ["Al", 0.835, 0.4097, 0.7267], ["N", 0.3284, 0.1718, 0.9597], ["Al", 0.9865, 0.7698, 0.731], ["O", 0.3927, 0.8159, 0.7975], ["Al", 0.0499, 0.5349, 0.7869], ["O", 0.6825, 0.2937, 0.8995], ["O", 0.3297, 0.2488, 0.9007], ["O", 0.5764, 0.252, 0.8074], ["Al", 0.1482, 0.6543, 0.8719], ["O", 0.9925, 0.0082, 0.9643], ["O", 0.296, 0.4767, 0.9104], ["Al", 0.1186, 0.3525, 0.8936], ["Al", 0.1534, 0.634, 0.7263], ["O", 0.0108, 0.5167, 0.9631], ["O", 0.8359, 0.3268, 0.6934], ["O", 0.6185, 0.5279, 0.7031], ["Al", 0.9969, 0.6787, 0.6682], ["O", 0.4934, 0.4385, 0.779], ["N", 0.159, 0.8284, 0.6507], ["O", 0.8812, 0.5634, 0.9142], ["O", 0.0002, 0.8265, 0.6926], ["Al", 0.9992, 0.3742, 0.67], ["Al", 0.8503, 0.833, 0.6679], ["Al", 0.3332, 0.0133, 0.9471], ["O", 0.0363, 0.9529, 0.7494], ["Al", 0.0844, 0.3688, 0.7356], ["O", 0.6492, 0.8407, 0.9649], ["Al", 0.6057, 0.5756, 0.8472], ["Al", 0.167, 0.9938, 0.6657], ["N", 0.7984, 0.6918, 0.7513], ["Ta", 0.6078, 0.2631, 0.859], ["O", 0.4948, 0.6409, 0.861], ["O", 0.112, 0.6976, 0.8081], ["O", 0.3459, 0.1687, 0.7506], ["O", 0.1625, 0.3745, 0.6501], ["N", 0.767, 0.8563, 0.701]]}, "structure_after_r2scan": {"lattice_angstrom": [[9.228, 5.328, 0.0], [-9.228, 5.328, 0.0], [0.0, 0.0, 44.799]], "sites_fractional": [["Si", 0.0015, 0.5034, 0.6109], ["Si", 0.1707, 0.8312, 0.6127], ["Si", 0.0018, 0.9987, 0.611], ["Si", 0.1683, 0.339, 0.6122], ["Si", 0.3382, 0.6698, 0.6111], ["Si", 0.3316, 0.1612, 0.6123], ["Si", 0.4961, 0.4975, 0.6114], ["Si", 0.6709, 0.8325, 0.6105], ["Si", 0.5068, 0.9985, 0.6127], ["Si", 0.6651, 0.3325, 0.6121], ["Si", 0.8324, 0.6631, 0.6116], ["Si", 0.8376, 0.1719, 0.6115], ["C", 0.1695, 0.666, 0.5975], ["C", 0.3385, 0.998, 0.5982], ["C", 0.1667, 0.169, 0.5986], ["C", 0.334, 0.501, 0.5975], ["C", 0.5045, 0.834, 0.5973], ["C", 0.4984, 0.3314, 0.5982], ["C", 0.6662, 0.664, 0.5975], ["C", 0.8361, 0.0026, 0.5981], ["C", 0.6686, 0.1679, 0.5984], ["C", 0.8329, 0.4982, 0.5976], ["C", 0.0008, 0.8317, 0.5975], ["C", 0.0021, 0.3364, 0.5975], ["Si", 0.1672, 0.6667, 0.5556], ["Si", 0.3345, 0.9994, 0.5561], ["Si", 0.1665, 0.1673, 0.556], ["Si", 0.3333, 0.4999, 0.5554], ["Si", 0.5005, 0.8335, 0.5554], ["Si", 0.4995, 0.3326, 0.5559], ["Si", 0.6665, 0.666, 0.5555], ["Si", 0.834, 0.0007, 0.5556], ["Si", 0.6665, 0.1669, 0.5558], ["Si", 0.8331, 0.4997, 0.5555], ["Si", 0.0, 0.8327, 0.5557], ["Si", 0.0005, 0.334, 0.5555], ["C", 0.1667, 0.5, 0.5416], ["C", 0.3333, 0.8333, 0.5416], ["C", 0.1667, 1.0, 0.5416], ["C", 0.3333, 0.3333, 0.5416], ["C", 0.5, 0.6667, 0.5416], ["C", 0.5, 0.1667, 0.5416], ["C", 0.6667, 0.5, 0.5416], ["C", 0.8333, 0.8333, 0.5416], ["C", 0.6667, 1.0, 0.5416], ["C", 0.8333, 0.3333, 0.5416], ["C", 0.0, 0.6667, 0.5416], ["C", 0.0, 0.1667, 0.5416], ["Si", 0.1667, 0.5, 0.4993], ["Si", 0.3333, 0.8333, 0.4993], ["Si", 0.1667, 1.0, 0.4993], ["Si", 0.3333, 0.3333, 0.4993], ["Si", 0.5, 0.6667, 0.4993], ["Si", 0.5, 0.1667, 0.4993], ["Si", 0.6667, 0.5, 0.4993], ["Si", 0.8333, 0.8333, 0.4993], ["Si", 0.6667, 1.0, 0.4993], ["Si", 0.8333, 0.3333, 0.4993], ["Si", 0.0, 0.6667, 0.4993], ["Si", 0.0, 0.1667, 0.4993], ["C", 0.1667, 0.6667, 0.4852], ["C", 0.3333, 0.0, 0.4852], ["C", 0.1667, 0.1667, 0.4852], ["C", 0.3333, 0.5, 0.4852], ["C", 0.5, 0.8333, 0.4852], ["C", 0.5, 0.3333, 0.4852], ["C", 0.6667, 0.6667, 0.4852], ["C", 0.8333, 0.0, 0.4852], ["C", 0.6667, 0.1667, 0.4852], ["C", 0.8333, 0.5, 0.4852], ["C", 0.0, 0.8333, 0.4852], ["C", 0.0, 0.3333, 0.4852], ["Si", 0.1667, 0.6667, 0.4431], ["Si", 0.3333, 0.0, 0.4431], ["Si", 0.1667, 0.1667, 0.4431], ["Si", 0.3333, 0.5, 0.4431], ["Si", 0.5, 0.8333, 0.4431], ["Si", 0.5, 0.3333, 0.4431], ["Si", 0.6667, 0.6667, 0.4431], ["Si", 0.8333, 0.0, 0.4431], ["Si", 0.6667, 0.1667, 0.4431], ["Si", 0.8333, 0.5, 0.4431], ["Si", 0.0, 0.8333, 0.4431], ["Si", 0.0, 0.3333, 0.4431], ["C", 1.0, 0.5, 0.4292], ["C", 0.1667, 0.8333, 0.4292], ["C", 0.0, 0.0, 0.4292], ["C", 0.1667, 0.3333, 0.4292], ["C", 0.3333, 0.6667, 0.4292], ["C", 0.3333, 0.1667, 0.4292], ["C", 0.5, 0.5, 0.4292], ["C", 0.6667, 0.8333, 0.4292], ["C", 0.5, 1.0, 0.4292], ["C", 0.6667, 0.3333, 0.4292], ["C", 0.8333, 0.6667, 0.4292], ["C", 0.8333, 0.1667, 0.4292], ["Si", 1.0, 0.5, 0.3869], ["Si", 0.1667, 0.8333, 0.3869], ["Si", 0.0, 0.0, 0.3869], ["Si", 0.1667, 0.3333, 0.3869], ["Si", 0.3333, 0.6667, 0.3869], ["Si", 0.3333, 0.1667, 0.3869], ["Si", 0.5, 0.5, 0.3869], ["Si", 0.6667, 0.8333, 0.3869], ["Si", 0.5, 1.0, 0.3869], ["Si", 0.6667, 0.3333, 0.3869], ["Si", 0.8333, 0.6667, 0.3869], ["Si", 0.8333, 0.1667, 0.3869], ["C", 0.1667, 0.6667, 0.3728], ["C", 0.3333, 0.0, 0.3728], ["C", 0.1667, 0.1667, 0.3728], ["C", 0.3333, 0.5, 0.3728], ["C", 0.5, 0.8333, 0.3728], ["C", 0.5, 0.3333, 0.3728], ["C", 0.6667, 0.6667, 0.3728], ["C", 0.8333, 0.0, 0.3728], ["C", 0.6667, 0.1667, 0.3728], ["C", 0.8333, 0.5, 0.3728], ["C", 0.0, 0.8333, 0.3728], ["C", 0.0, 0.3333, 0.3728], ["H", 0.1667, 0.6667, 0.3489], ["H", 0.3333, 0.0, 0.3489], ["H", 0.1667, 0.1667, 0.3489], ["H", 0.3333, 0.5, 0.3489], ["H", 0.5, 0.8333, 0.3489], ["H", 0.5, 0.3333, 0.3489], ["H", 0.6667, 0.6667, 0.3489], ["H", 0.8333, 0.0, 0.3489], ["H", 0.6667, 0.1667, 0.3489], ["H", 0.8333, 0.5, 0.3489], ["H", 0.0, 0.8333, 0.3489], ["H", 0.0, 0.3333, 0.3489], ["Si", 0.9984, 0.4993, 0.0008], ["Si", 0.1634, 0.8334, 0.0013], ["Si", 0.9976, 0.0021, 0.0018], ["Si", 0.1647, 0.3302, 0.9995], ["Si", 0.3307, 0.6666, 0.0016], ["Si", 0.3315, 0.1684, 0.998], ["Si", 0.4944, 0.4943, 0.9964], ["Si", 0.6642, 0.8318, 0.0005], ["Si", 0.4966, 0.9984, 0.0014], ["Si", 0.6692, 0.3342, 0.9997], ["Si", 0.8304, 0.6674, 0.9998], ["Si", 0.8315, 0.1649, 0.0], ["C", 0.164, 0.6659, 0.0146], ["C", 0.3316, 0.0009, 0.014], ["C", 0.1659, 0.167, 0.0145], ["C", 0.331, 0.4987, 0.0128], ["C", 0.4976, 0.8327, 0.0149], ["C", 0.5008, 0.3332, 0.0127], ["C", 0.6614, 0.6625, 0.0127], ["C", 0.8305, 0.9994, 0.0145], ["C", 0.665, 0.1651, 0.0134], ["C", 0.8332, 0.5014, 0.0139], ["C", 0.9976, 0.8345, 0.0147], ["C", 0.9986, 0.3325, 0.0136], ["Si", 0.166, 0.6663, 0.0566], ["Si", 0.333, 0.0007, 0.0562], ["Si", 0.1669, 0.1668, 0.0562], ["Si", 0.3331, 0.4994, 0.0556], ["Si", 0.4996, 0.8331, 0.0567], ["Si", 0.5003, 0.3336, 0.0553], ["Si", 0.665, 0.6649, 0.0554], ["Si", 0.8328, 0.9999, 0.0564], ["Si", 0.6662, 0.1662, 0.0561], ["Si", 0.8331, 0.5004, 0.0561], ["Si", 0.9996, 0.8337, 0.0565], ["Si", 0.0, 0.3331, 0.056], ["C", 0.1667, 0.5, 0.0701], ["C", 0.3333, 0.8333, 0.0701], ["C", 0.1667, 1.0, 0.0701], ["C", 0.3333, 0.3333, 0.0701], ["C", 0.5, 0.6667, 0.0701], ["C", 0.5, 0.1667, 0.0701], ["C", 0.6667, 0.5, 0.0701], ["C", 0.8333, 0.8333, 0.0701], ["C", 0.6667, 1.0, 0.0701], ["C", 0.8333, 0.3333, 0.0701], ["C", 0.0, 0.6667, 0.0701], ["C", 0.0, 0.1667, 0.0701], ["Si", 0.1667, 0.5, 0.1124], ["Si", 0.3333, 0.8333, 0.1124], ["Si", 0.1667, 1.0, 0.1124], ["Si", 0.3333, 0.3333, 0.1124], ["Si", 0.5, 0.6667, 0.1124], ["Si", 0.5, 0.1667, 0.1124], ["Si", 0.6667, 0.5, 0.1124], ["Si", 0.8333, 0.8333, 0.1124], ["Si", 0.6667, 1.0, 0.1124], ["Si", 0.8333, 0.3333, 0.1124], ["Si", 0.0, 0.6667, 0.1124], ["Si", 0.0, 0.1667, 0.1124], ["C", 0.1667, 0.6667, 0.1265], ["C", 0.3333, 0.0, 0.1265], ["C", 0.1667, 0.1667, 0.1265], ["C", 0.3333, 0.5, 0.1265], ["C", 0.5, 0.8333, 0.1265], ["C", 0.5, 0.3333, 0.1265], ["C", 0.6667, 0.6667, 0.1265], ["C", 0.8333, 0.0, 0.1265], ["C", 0.6667, 0.1667, 0.1265], ["C", 0.8333, 0.5, 0.1265], ["C", 0.0, 0.8333, 0.1265], ["C", 0.0, 0.3333, 0.1265], ["Si", 0.1667, 0.6667, 0.1686], ["Si", 0.3333, 0.0, 0.1686], ["Si", 0.1667, 0.1667, 0.1686], ["Si", 0.3333, 0.5, 0.1686], ["Si", 0.5, 0.8333, 0.1686], ["Si", 0.5, 0.3333, 0.1686], ["Si", 0.6667, 0.6667, 0.1686], ["Si", 0.8333, 0.0, 0.1686], ["Si", 0.6667, 0.1667, 0.1686], ["Si", 0.8333, 0.5, 0.1686], ["Si", 0.0, 0.8333, 0.1686], ["Si", 0.0, 0.3333, 0.1686], ["C", 1.0, 0.5, 0.1825], ["C", 0.1667, 0.8333, 0.1825], ["C", 0.0, 0.0, 0.1825], ["C", 0.1667, 0.3333, 0.1825], ["C", 0.3333, 0.6667, 0.1825], ["C", 0.3333, 0.1667, 0.1825], ["C", 0.5, 0.5, 0.1825], ["C", 0.6667, 0.8333, 0.1825], ["C", 0.5, 1.0, 0.1825], ["C", 0.6667, 0.3333, 0.1825], ["C", 0.8333, 0.6667, 0.1825], ["C", 0.8333, 0.1667, 0.1825], ["Si", 1.0, 0.5, 0.2248], ["Si", 0.1667, 0.8333, 0.2248], ["Si", 0.0, 0.0, 0.2248], ["Si", 0.1667, 0.3333, 0.2248], ["Si", 0.3333, 0.6667, 0.2248], ["Si", 0.3333, 0.1667, 0.2248], ["Si", 0.5, 0.5, 0.2248], ["Si", 0.6667, 0.8333, 0.2248], ["Si", 0.5, 1.0, 0.2248], ["Si", 0.6667, 0.3333, 0.2248], ["Si", 0.8333, 0.6667, 0.2248], ["Si", 0.8333, 0.1667, 0.2248], ["C", 0.1667, 0.6667, 0.2389], ["C", 0.3333, 0.0, 0.2389], ["C", 0.1667, 0.1667, 0.2389], ["C", 0.3333, 0.5, 0.2389], ["C", 0.5, 0.8333, 0.2389], ["C", 0.5, 0.3333, 0.2389], ["C", 0.6667, 0.6667, 0.2389], ["C", 0.8333, 0.0, 0.2389], ["C", 0.6667, 0.1667, 0.2389], ["C", 0.8333, 0.5, 0.2389], ["C", 0.0, 0.8333, 0.2389], ["C", 0.0, 0.3333, 0.2389], ["H", 0.1667, 0.6667, 0.2628], ["H", 0.3333, 0.0, 0.2628], ["H", 0.1667, 0.1667, 0.2628], ["H", 0.3333, 0.5, 0.2628], ["H", 0.5, 0.8333, 0.2628], ["H", 0.5, 0.3333, 0.2628], ["H", 0.6667, 0.6667, 0.2628], ["H", 0.8333, 0.0, 0.2628], ["H", 0.6667, 0.1667, 0.2628], ["H", 0.8333, 0.5, 0.2628], ["H", 0.0, 0.8333, 0.2628], ["H", 0.0, 0.3333, 0.2628], ["O", 0.2623, 0.1937, 0.8166], ["O", 0.9986, 0.5111, 0.6486], ["Al", 0.3928, 0.8893, 0.8888], ["O", 0.0009, 0.3488, 0.809], ["N", 0.9664, 0.8501, 0.8102], ["Ta", 0.1661, 0.1214, 0.7354], ["Al", 0.2974, 0.2337, 0.8597], ["O", 0.9685, 0.3083, 0.9175], ["O", 0.4781, 0.6836, 0.695], ["O", 0.6118, 0.8217, 0.8183], ["Al", 0.992, 0.8418, 0.9499], ["N", 0.7655, 0.9145, 0.7576], ["O", 0.4845, 0.0432, 0.8648], ["O", 0.3276, 0.7454, 0.8594], ["Al", 0.6808, 0.158, 0.6739], ["Al", 0.9939, 0.1701, 0.944], ["Al", 0.171, 0.04, 0.9001], ["Al", 0.1587, 0.9985, 0.8214], ["O", 0.8446, 0.1708, 0.9632], ["O", 0.9983, 0.9808, 0.6485], ["O", 0.3624, 0.6822, 0.6475], ["O", 0.1827, 0.0318, 0.8609], ["O", 0.2668, 0.9621, 0.7997], ["O", 0.0044, 0.8558, 0.9106], ["O", 0.7293, 0.0936, 0.7938], ["O", 0.1754, 0.6728, 0.9093], ["Al", 0.1623, 0.6683, 0.947], ["N", 0.843, 0.4752, 0.7956], ["Al", 0.9181, 0.6886, 0.8908], ["O", 0.2008, 0.1026, 0.6976], ["O", 0.9702, 0.5856, 0.7102], ["N", 0.1977, 0.5395, 0.7593], ["Ta", 0.6486, 0.6841, 0.7253], ["O", 0.9427, 0.3711, 0.7501], ["Al", 0.5625, 0.8493, 0.6724], ["N", 0.8207, 0.6495, 0.651], ["Ta", 0.7777, 0.2741, 0.808], ["O", 0.704, 0.3406, 0.9636], ["O", 0.6877, 0.8331, 0.6474], ["Ta", 0.3546, 0.506, 0.7743], ["O", 0.6799, 0.0104, 0.6958], ["Al", 0.6944, 0.4921, 0.7743], ["O", 0.3089, 0.136, 0.6474], ["Al", 0.4278, 0.7094, 0.8301], ["Al", 0.3341, 0.3232, 0.9372], ["Al", 0.1462, 0.3929, 0.8337], ["N", 0.5164, 0.6759, 0.7591], ["O", 0.7797, 0.6329, 0.8645], ["N", 0.3183, 0.5175, 0.8154], ["O", 0.1003, 0.4588, 0.8663], ["Al", 0.4172, 0.6333, 0.8952], ["O", 0.1581, 0.3071, 0.9627], ["O", 0.8488, 0.1989, 0.6482], ["Ta", 0.5975, 0.8896, 0.7805], ["Al", 0.6413, 0.4865, 0.6652], ["O", 0.8453, 0.6871, 0.9639], ["O", 0.03, 0.6938, 0.8604], ["O", 0.3278, 0.687, 0.9643], ["O", 0.3038, 0.9696, 0.9099], ["Al", 0.504, 0.8334, 0.948], ["O", 0.5206, 0.989, 0.7535], ["N", 0.4862, 0.814, 0.9094], ["O", 0.5454, 0.9956, 0.6492], ["O", 0.1615, 0.7673, 0.7447], ["Al", 0.2405, 0.8061, 0.7841], ["Ta", 0.9097, 0.6605, 0.8233], ["Al", 0.8746, 0.8433, 0.7738], ["Al", 0.4467, 0.2802, 0.8086], ["O", 0.702, 0.5897, 0.8125], ["N", 0.6708, 0.3346, 0.7477], ["N", 0.4992, 0.35, 0.8505], ["O", 0.2313, 0.3191, 0.7496], ["O", 0.158, 0.2747, 0.8591], ["N", 0.1594, 0.833, 0.9622], ["Ta", 0.5162, 0.1499, 0.737], ["Al", 0.8114, 0.007, 0.7207], ["O", 0.6584, 0.3365, 0.6494], ["O", 0.4682, 0.4705, 0.9605], ["O", 0.7823, 0.2851, 0.8504], ["O", 0.4903, 0.4925, 0.6486], ["O", 0.5343, 0.1509, 0.6967], ["Ta", 0.8305, 0.365, 0.9314], ["Al", 0.3208, 0.5407, 0.6736], ["O", 0.9941, 0.1597, 0.7242], ["N", 0.1546, 0.4748, 0.6991], ["O", 0.4795, 0.9817, 0.9635], ["O", 0.0739, 0.146, 0.9119], ["Al", 0.8345, 0.4009, 0.7247], ["N", 0.3272, 0.1639, 0.96], ["Al", 0.989, 0.7557, 0.7298], ["O", 0.3882, 0.7902, 0.7965], ["Al", 0.0328, 0.4943, 0.7833], ["O", 0.671, 0.2666, 0.9045], ["O", 0.3307, 0.2294, 0.9006], ["O", 0.5748, 0.2207, 0.8131], ["Al", 0.1478, 0.6345, 0.8719], ["O", 0.9881, 0.9996, 0.9642], ["O", 0.2975, 0.4575, 0.9105], ["Al", 0.1194, 0.3326, 0.8936], ["Al", 0.1545, 0.6135, 0.7258], ["O", 0.0111, 0.5087, 0.9633], ["O", 0.8369, 0.3075, 0.6932], ["O", 0.6238, 0.5206, 0.7027], ["Al", 0.0003, 0.6722, 0.6682], ["O", 0.4945, 0.4102, 0.7802], ["N", 0.1615, 0.8227, 0.6502], ["O", 0.8814, 0.5395, 0.9138], ["O", 0.0106, 0.8237, 0.6921], ["Al", 0.0014, 0.3652, 0.6695], ["Al", 0.8505, 0.8264, 0.6673], ["Al", 0.3312, 0.0048, 0.9481], ["O", 0.0352, 0.9333, 0.7496], ["Al", 0.0921, 0.3546, 0.7343], ["O", 0.6498, 0.8366, 0.9648], ["Al", 0.6057, 0.556, 0.8474], ["Al", 0.165, 0.9849, 0.6662], ["N", 0.8059, 0.6674, 0.7519], ["Ta", 0.595, 0.2374, 0.8645], ["O", 0.4995, 0.6255, 0.8621], ["O", 0.0919, 0.6615, 0.8042], ["O", 0.3428, 0.1414, 0.7498], ["O", 0.1664, 0.372, 0.6489], ["N", 0.782, 0.8408, 0.7026]]}, "definitions": "The barrier for holes is the channel's valence edge less the insulator's, and that for electrons is the insulator's conduction edge less the channel's. By our own rule, the glass's valence edge passes over one filled level for every 20 anions, which in oxides usually puts it 0.2 to 0.7 eV under the highest, and with nitrogen can put it further. Its conduction edge passes over up to as many empty levels that are spread over fewer than ten atoms.", "run_times": ["r²SCAN and HSE06 on the channel's crystal (8 atoms): 8 s on 16 vCPUs (Intel Xeon).", "melt, quench and vibrations of the glass with PET-MAD, 6 runs (117 atoms): 1,070 to 2,501 s each on 4 vCPUs (AMD EPYC, Intel Xeon).", "r²SCAN relaxation of the glass in the DFT code, 6 runs (117 atoms): 149 to 456 s each on 16 vCPUs (Intel Xeon).", "levels of the glass in the DFT code, once with HSE06 and twice with dielectric-dependent PBE0, 6 runs (117 atoms): 219 to 464 s each on 16 vCPUs (Intel Xeon).", "melt and quench of the insulator on the channel with PET-MAD, 10 runs (291 atoms): 753 to 1,647 s each on 16 vCPUs (AMD EPYC, Intel Xeon).", "r²SCAN relaxation of the stack in the DFT code, 10 runs (387 atoms): 202 to 472 s each on 16 vCPUs (Intel Xeon)."]}